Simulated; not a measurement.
{"film": "amorphous In–Sn–Zn oxide (In:Sn:Zn = 3:1:2)", "defect": "one added H", "series": "Added H atoms in amorphous In–Sn–Zn oxide (In:Sn:Zn = 3:1:2), from site to site", "method": "Plane-wave PAW DFT in our DFT code, at the one k-point (¼, ¼, ¼) and at the film's own fixed lattice. r²SCAN found the structures, with the middle of a smooth cutoff at 330 eV in the searches and then at 540 eV. HSE06, DD-PBE0 and HISS are single points at those structures, at 510 eV. DD-PBE0 has 1/ε∞ = 0.251 of exact exchange, by the film's calculated ε∞, and HISS is a double range-separated hybrid. An even number of electrons was relaxed without spin, and then tested for a lower magnetic state in r²SCAN, but in the hybrids only at saddles with a narrow gap. \"HSE06, relaxed\" is no single point, but has each structure converged again in HSE06. At each charge DFT relaxed starting structures about the site, and for a full shell that stayed there a learned potential proposed more. The lowest form at the site was taken, which needn't be the lowest in the cell. Where hops were searched, it then settled, step by step, into any lower minimum that it reaches with its electrons kept, either over less than 0.2 eV or, if that minimum is no hop away, by a way no higher than its lowest hop. Values are for the settled form unless they say otherwise. H was searched throughout one sphere, of radius 3.5 Å about an O, so its forms lie at different places. At +1 it's a hydroxyl. At −1 it was searched as H⁻ on metal, and separately as a hydroxyl beside two electrons that metals trap within 4.2 Å of the H, and a level takes the lower of those in each method unless it says otherwise. That second search mostly began by drawing two metals together as the O between them made way, or by making room for a lone pair on any Sn, Sb or Ge. It had no learned potential, hops or settling, so how fast its form arises is unknown, and charge 0 wasn't started from it. A formation energy has the Fermi level at the conduction edge, counts O from ½O₂ and H from ½H₂ at rest, and has Kumagai and Oba's correction for a charge's images. A level (q/q′) is the Fermi level at which those charges tie. Levels are counted from the same method's conduction edge in the perfect cell, with its atoms at rest, so a negative one is in the gap and a positive one in the band. That edge is at Γ, from a 2×2×2 mesh. Electrons that spread over more than a quarter of the atoms are the band's, and give no value. Atoms' shares and charges, lengths and harmonic wavenumbers are r²SCAN's. A free energy adds the ideal gas and three modes for each atom that comes or goes, and no other change in the film's vibrations or edges. To see whether the glass itself had relaxed, each full shell's form was undone, with any missing O put back in the best of up to 25 holes. A form one hop away wasn't, and may include such a gain. It's the end of one of the lowest few hops, and others may end lower. A metal counts as bonded to O and to H within 2.65 and 2.45 Å for In, 2.6 and 2.35 Å for Sn and 2.5 and 2.25 Å for Zn. A bond to O is broken or made if it passes that by 0.15 Å on both sides. Coordinates are in Å from the O, the vacant site, the H or the middle of two H.", "film's_making": "The film is modelled by 6 cubic and periodic cells of 145 atoms, with no surface and no hydrogen of their own. They're fully oxidised (In at +3, Sn at +4, Zn at +2), so no cation dopes them, and they have no carriers. A learned potential cooled each from a melt, at 30 K/ps from 1,900 to 700 K, at no pressure. Its cations began mixed at random, and cells so small can't show whether they would separate. r²SCAN relaxed the cells to zero pressure, though a cube keeps a shear stress, mostly of 1 to 2 GPa, and aged them: it put a vacancy (neutral, and +2) or a proton at each O, or a hydride beside each metal atom, relaxed, undid that and relaxed again, and kept forms that were over 0.04 eV lower with no O–O or metal–metal bond. A wider search can still find lower ones. A sputtered or ALD film isn't made so, and its structure may differ.", "known_errors": "A random sample of defects was repeated, across some tens of amorphous oxides of In or Sn with various other cations. At the same structures, 34 r²SCAN levels differed in VASP by 0.03 eV, and 70 formation energies by 0.05 (root mean squares; 2 and 4% of the gap). From each method's conduction edge, 136 levels lay on average 0.53 eV higher in r²SCAN than in the RPA with G₀W₀'s edge, and 0.38 higher in HSE06 (20 and 14% of G₀W₀'s gap). DD-PBE0's and HISS's differed from the RPA's by 2 and 4% of it (root mean squares), though their gaps are 19 and 23% wider. None of those was a one-electron level, or that of a hydroxyl's own search. At 16 sites in ten oxides with other cations than In, Ga and Zn, about 50% more starts were added to r²SCAN's search for a hydroxyl at −1. Fourteen kept their energy within 0.05 eV. One came out 0.09 eV higher, and one 0.74 lower, which lowers its level by about a third of r²SCAN's gap. The following tests are of the same methods in amorphous In–Ga–Zn oxides. At 34 sites r²SCAN's search was repeated with twice the effort and another seed. Of their 60 forms, 49 kept their energy within 0.05 eV. Seven came out lower, by up to 0.4 eV (about 30% of r²SCAN's gap), and four higher, by up to 0.75. Forms in five compositions were relaxed again in cells eight times as large, in r²SCAN at the lower cutoff and with no new search. Some bare vacancies then gave their electrons to the band, and fell by 0.4 to 1.5 eV (30% of r²SCAN's gap or more), so the small cell can hold forms that a film wouldn't. They were all three neutral ones whose filled level lay within 0.3 eV of the conduction edge, three of 13 from there to 0.7, and seven of nine at +1 within 0.6, but none of 13 deeper forms. With electrons kept at the defect, 39 levels moved by 0.05 eV (root mean square; 4% of that gap), and 81 formation energies by 0.06, but 20 others, in which more than five atoms move over 0.5 Å, by 0.18 (15%). Those tests were made before the hydroxyl was searched at −1. With about twice the starts its energy stayed within 0.05 eV at 17 of 24 sites, fell at six, by up to 0.3 eV (about 25% of r²SCAN's gap), and rose at one, by 0.4. A site then also starts from the whole cell's other minima, which lowered about one in eight, by a median of 0.3 eV and up to 1.2. Others may be missed by as much. In cells eight times as large, 20 forms with two electrons trapped beside one H were relaxed again too. Five of the nine whose filled level lay over r²SCAN's conduction edge or within 0.3 eV of it gave them to the band, but none of 11 deeper ones. With their electrons kept, their levels moved by 0.05 eV (root mean square; 3% of r²SCAN's gap). With the hydroxyl, 13 r²SCAN levels differed in VASP by 0.02 eV (2% of the gap), and 11 lay on average 0.57 eV over the RPA's, HSE06's 0.36 over, DD-PBE0's 0.04 under and HISS's 0.06 over (19, 12, 1 and 2% of G₀W₀'s gap). The correction for images puts its whole charge at the H, which by a model of two point charges lowers its level by about 0.02 eV.", "lab_check": "Nothing that this method gives for defects in this film has been checked against measurements. Against six measured amorphous oxides with Sn or Mg, HSE06's gaps were on average 31% too narrow, and HISS's and DD-PBE0's 12 and 15% off (root mean squares). What follows is of the same method in oxides of In, Ga and Zn alone. We found no measured thermodynamic level or formation energy of this defect in an amorphous film, so those and their trends with composition are unchecked. r²SCAN and HSE06 make H a shallow donor in crystalline ZnO, In₂O₃ and β-Ga₂O₃, as H or muonium is observed to be, while DD-PBE0 and HISS put its (+1/−1) level 0.3 eV under β-Ga₂O₃'s conduction edge. In dense amorphous InGaZnO₄ each method makes the lowest H⁺ stabler than the lowest H⁻ up to the conduction edge, in all eight cells, and in HSE06 no neutral atom was stable at any of 58 sites, as measured carriers and muons imply. A hydroxyl beside two trapped electrons, which was searched after that check, is stabler than the cell's lowest H⁺ at the edge in one of them in DD-PBE0 and HISS, and in none in r²SCAN or HSE06. With no bar set, H⁻'s filled level there (at the 50 or so sites where it stood out from the valence band) was on average 27% shallower in HSE06 than a measured state that grows with H but may be OH's, and 3 to 6% deeper in HISS and DD-PBE0. Five of hydrogen's harmonic wavenumbers in crystalline ZnO and In₂O₃ were 5.3% from measured ones in r²SCAN (root mean square, with the stretches' anharmonicity taken out), which just misses our bar of 5%. HSE06's gap of amorphous InGaZnO₄ is 21% under measured ones, and DD-PBE0's and HISS's are 8 to 9% over.", "cell": {"atoms": "In30 Sn10 Zn20 O85", "side_Å": 12.25, "film's_density_g/cm³": 6.55}, "site": "cell 4, site 62, an O that was chosen at random, apart from its cell's others", "cell's_gap_eV": {"r²SCAN": 1.01, "HSE06": 2.08, "DD-PBE0": 2.78, "HISS": 2.96, "HSE06, relaxed": 2.17}, "calculated_static_permittivity_in_the_correction": 14.7, "charges": [{"charge": "+1", "starting_structures": "57, of which 16 went to another place or bonding", "hydrogen_is": "a hydroxyl", "hydrogen": [{"nearest_O_Å": 0.993, "next_O_Å": 1.62, "between_those_O_Å": 2.61, "nearest_O's_metals": "Sn at 2.10 Å (6 O), In at 2.18 Å (6 O), Zn at 2.28 Å (5 O)", "Bader_charge_e": 0.6}], "from_the_chosen_site_Å": 1.72, "film's_change": {"furthest_move": "In by 0.42 Å", "bonds_broken": "1 In–O", "bonds_made": "1 In–O"}, "atoms_within_3.5_Å_xyz": "H 0.00 0.00 0.00; O 0.07 -0.93 0.34; O -0.02 1.52 -0.54; In 1.13 0.14 -2.19; Sn -0.20 -0.76 2.42; In -1.97 1.63 0.26; O 2.50 0.35 -0.61; In -1.58 -1.98 -0.63; O -0.65 -1.01 -2.32; Zn 2.31 -1.04 0.76; In 1.73 1.94 0.65; O -0.99 1.25 2.16; O 1.61 0.21 2.14; O -2.72 -0.14 -0.66; O -1.61 -2.20 1.80", "H's_wavenumbers_cm⁻¹": [3089, 1169, 1061], "formation_energy_eV": {"r²SCAN": -0.97, "HSE06": -0.87, "DD-PBE0": -0.56, "HISS": -0.56, "HSE06, relaxed": -0.82}, "of_which_the_images'_correction_in_r²SCAN_eV": 0.1, "a_lower_form_one_hop_away": {"hop": "the proton moves to another O", "barrier_in_r²SCAN_eV": 0.88, "formation_energy_eV": {"r²SCAN": -1.16, "HSE06": -1.14, "DD-PBE0": -0.84, "HISS": -0.95, "HSE06, relaxed": -1.09}}}, {"charge": "0", "searched_without": "any start from the hydroxyl beside trapped electrons, which with one electron may be a form too, and the lowest", "starting_structures": "2, of which 2 gave electrons to the conduction band", "no_form": "r²SCAN found none here, and the hybrids weren't tried."}, {"charge": "−1", "searched_as": "H⁻ on metal", "starting_structures": "45, of which 6 went to another place or bonding and 18 gave electrons to the conduction band", "hydrogen_is": "H on metal", "hydrogen": [{"nearest_O_Å": 2.415, "its_metals": "Sn at 1.74 Å (5 O), In at 2.10 Å (4 O)", "Bader_charge_e": -0.43}], "from_the_chosen_site_Å": 2.59, "film's_change": {"furthest_move": "O by 1.68 Å", "move_over_0.5_Å": "2 O and 2 Zn", "bonds_broken": "1 Sn–O and 2 Zn–O", "bonds_made": "1 Sn–O and 3 Zn–O"}, "atoms_within_3.5_Å_xyz": "H 0.00 0.00 0.00; Sn -1.55 -0.52 -0.59; In 1.46 1.40 0.56; O 2.29 -0.54 0.54; O -0.35 2.14 1.09; O -1.07 -2.15 0.80; O 1.56 1.27 -1.55; In 1.69 -0.99 -1.64; O -1.46 1.14 -1.84; O -0.37 -1.93 -1.72; O 0.01 -0.15 2.86; O -2.76 0.03 1.10; In 0.59 -2.03 2.16; Zn -1.61 1.24 2.29", "H's_wavenumbers_cm⁻¹": [1874, 825, 673], "highest_filled_Kohn–Sham_level_with_over_8%_on_H,_where_near_or_over_the_valence_edge_eV": {"HSE06": -1.81, "DD-PBE0": -2.5, "HISS": -2.64, "HSE06, relaxed": -1.88}, "formation_energy_eV": {"r²SCAN": 1.38, "HSE06": 1.3, "DD-PBE0": 0.99, "HISS": 0.97, "HSE06, relaxed": 1.27}, "of_which_the_images'_correction_in_r²SCAN_eV": 0.09, "to_add_for_a_free_energy_eV": {"for its H, against 0.05 bar of H₂": {"100 °C": 0.32}}}, {"charge": "−1", "searched_as": "a hydroxyl beside two trapped electrons", "starting_structures": "118, of which 73 gave electrons to the conduction band, 17 went to another place or bonding and 1 trapped their charge elsewhere in the film", "hydrogen_is": "a hydroxyl", "hydrogen": [{"nearest_O_Å": 0.973, "next_O_Å": 2.69, "between_those_O_Å": 3.16, "nearest_O's_metals": "Zn at 2.13 Å (5 O), In at 2.22 Å (6 O), In at 2.34 Å (6 O)", "Bader_charge_e": 0.5}], "trapped_electrons": {"of_the_highest_filled_level": "Sn with 4 O has 29% (and gains 1.09 e)"}, "from_the_chosen_site_Å": 2.92, "film's_change": {"furthest_move": "O by 1.73 Å", "move_over_0.5_Å": "2 O and 1 Sn", "bonds_broken": "3 Sn–O", "bonds_made": "1 In–O and 1 Zn–O"}, "atoms_within_3.5_Å_xyz": "H 0.00 0.00 0.00; O -0.38 -0.26 0.86; Sn 1.07 -1.11 -1.68; Zn 1.02 0.97 1.90; In -2.58 -0.10 0.60; O 1.96 1.80 0.36; O -0.69 -2.15 -1.52; Zn 0.26 2.70 -0.55; In -0.47 -2.60 0.85; O 1.47 -2.41 0.05; O -0.41 2.72 1.38; O -2.99 -0.41 -1.47; O 2.58 -0.44 2.28", "H's_wavenumbers_cm⁻¹": [3507, 834, 724], "trapped_electrons'_Kohn–Sham_level_eV": {"r²SCAN": -0.58, "HSE06": -1.2, "DD-PBE0": -1.87, "HISS": -1.81, "HSE06, relaxed": -1.22}, "formation_energy_eV": {"r²SCAN": 0.8, "HSE06": 0.51, "DD-PBE0": 0.2, "HISS": 0.15, "HSE06, relaxed": 0.47}, "of_which_the_images'_correction_in_r²SCAN_eV": 0.08, "to_add_for_a_free_energy_eV": {"for its H, against 0.05 bar of H₂": {"100 °C": 0.43}}, "relaxed_at_+1,_in_r²SCAN_at_the_lower_cutoff": {"over_the_form_given_at_+1_eV": 0.63, "film's_furthest_atom_from_its_first_place_Å": 0.37}}], "level_(+1/−1)_from_the_conduction_edge_eV": {"r²SCAN": 0.88, "HSE06": 0.69, "DD-PBE0": 0.38, "HISS": 0.36, "HSE06, relaxed": 0.64}, "that_level_with_each_form_at_−1_eV": {"searched as H⁻ on metal": {"r²SCAN": 1.18, "HSE06": 1.08, "DD-PBE0": 0.77, "HISS": 0.77, "HSE06, relaxed": 1.04}, "searched as a hydroxyl beside two trapped electrons": {"r²SCAN": 0.88, "HSE06": 0.69, "DD-PBE0": 0.38, "HISS": 0.36, "HSE06, relaxed": 0.64}}, "that_level_with_the_lower_forms_one_hop_away_eV": {"r²SCAN": 0.98, "HSE06": 0.83, "DD-PBE0": 0.52, "HISS": 0.55, "HSE06, relaxed": 0.78}, "stable_charge_at_the_conduction_edge,_before_any_hop": {"r²SCAN": "+1", "HSE06": "+1", "DD-PBE0": "+1", "HISS": "+1", "HSE06, relaxed": "+1"}, "those_methods_agree_on_it": true, "note_on_the_runs": "A run of rough relaxations has up to four, with the time of all and the steps of the longest.", "run_times": ["rough r²SCAN relaxations of a search, in our DFT code, 66 runs (145 to 146 atoms): 50 to 1,815 s each on 4 vCPUs (AMD EPYC, Intel Xeon).", "relaxations with a learned potential, and not DFT, 2 runs (146 atoms): 7 to 9 s each on one shared H100.", "r²SCAN relaxation and single point, in our DFT code, 4 runs (145 to 146 atoms): 116 to 154 s each on 8 vCPUs (AMD EPYC).", "single points in HSE06, DD-PBE0, HISS, with the search for lower states, in our DFT code, 4 runs (145 to 146 atoms): 35 to 57 s each on one H100.", "HSE06 relaxation and single point, in our DFT code, 4 runs (145 to 146 atoms): 21 to 24 s each on one H100.", "r²SCAN force constants by finite differences, in our DFT code, 3 runs (146 atoms): 181 to 377 s each on 8 vCPUs (AMD EPYC).", "the molecule H₂ in each method, in our DFT code (2 atoms): 128 s on 8 vCPUs (AMD EPYC).", "single points in r²SCAN, HSE06, DD-PBE0, HISS, with the search for lower states, in our DFT code (145 atoms): 108 s on one H100.", "single points in HSE06, with the search for lower states, in our DFT code (145 atoms): 38 s on one H100."]}